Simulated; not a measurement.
{"formula": "TmNiAl", "space_group": "P-62m", "property": "Bader charges", "method": {"name": "r²SCAN, with Bader's analysis of the density", "program": "our DFT code", "known_error": "In our tests on ten compounds of lanthanides with 4f in the core, our DFT code's charge on the lanthanide was 0.03 to 0.08 e higher than VASP's, and no other element's differed by more."}, "notes": ["Sites are numbered by element in the order of the structure's list, and are given only where an element's atoms differ by 0.05 e or more.", "A Bader charge is not an oxidation state: in a salt it's usually smaller, and in an alloy it also counts how the atoms share the space.", "Our own script averages the atoms' charges, and gives any maximum of the density on a bond between two like atoms of a non-metal or metalloid to those atoms.", "Electrons between the atoms, as in an electride, count as an atom's unless the density has a maximum there.", "The remaining notes are on the crystal's structure and ground state.", "A real form can lie above another if it is made at high pressure or temperature. DFT can also misrank two forms, as r²SCAN puts rutile above anatase, and hcp Co above bcc.", "Tm is calculated as trivalent, with its 4f electrons held in the core, so their moment and levels are left out. Its PAW file is pslibrary's, regenerated with an added f projector that was set by agreement with VASP."], "caution": "The crystal's structure or ground state is in some doubt; see the notes after the results.", "values": {"mean_charges_e": {"Tm": 1.45, "Ni": -2.1, "Al": 0.65}, "charges_of_unlike_sites_e": {"Ni1": -2.83, "Ni2": -1.73}, "mean_basin_volumes_Å3": {"Tm": 15.4, "Ni": 22.8, "Al": 13.6}}, "structure": {"cell": {"a": 6.908, "c": 3.761}, "sites": [["Tm", "3f", 0.4171, 0, 0], ["Ni", "1a", 0, 0, 0], ["Ni", "2d", "1/3", "2/3", 0.5], ["Al", "3g", 0.7627, 0, 0.5]], "relaxed_in": "r²SCAN", "starting_structure": "a calculated one from the Materials Project"}, "ground_state": {"method": "r²SCAN", "program": "our DFT code", "energy_above_hull_meV_per_atom": 9, "magnetic_order_without_4f_moments": "none"}, "notes_on_the_results": {"notes": ["The remaining notes are on the crystal's structure and ground state.", "The crystal lies 9 meV per atom above another structure of this formula, one built by analogy with a form of TmNiGa, in space group Pnma."]}, "run_times": {"this_property": ["Our DFT code, r²SCAN single point with Bader charges (9 atoms, 637 k-points): 37 s on 4 vCPUs (AMD EPYC)."]}}